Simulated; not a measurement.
{"material": "amorphous SiO₂/largely crystalline HfO₂ with an oxide layer of 75% Pr and 25% Ba", "family": "dipole layers between amorphous silica and largely crystalline hafnia", "design": {"dopant": "Ba", "codopant": "Pr", "share": 75}, "added_cations_1e14_per_cm2": {"Ba": 1.81, "Pr": 5.44}, "method": "Learned potentials made this structure. NEP89 quenched the two films, and PET-MAD relaxed them, and then, with every mass set to 25 u, melted the middle of the stack at 5000 K, held it at 3200 K for 4.5 ps, cooled it to 1400 K in 9 ps and then to 100 K, and relaxed it. r²SCAN in our DFT code at 500 eV (PAW, Γ point, dipole correction) then relaxed it for up to 12 steps, towards 0.12 eV/Å. Atoms tagged 0 stayed where the potentials put them, and those tagged 2 moved as one body. The undoped stacks' and crystalline oxides' values were calculated beforehand in our DFT code, with the same PAW files. A threshold shift is the vacuum step of a blank, which is the same stack with a layer of HfO₂, less this stack's. The learned potential is poor for open 4f shells, so it melted La in place of Pr, and only the DFT relaxation tells the two apart. There Pr is trivalent, with its 4f electrons held in the core, so their levels are left out of the gap.", "check_against_measurements": "This method missed its check: for six elements, differences between mean shifts were 0.32 V off, where 0.25 was allowed and predicting no change gives 0.44. That supports a large change's direction, and not its size. The other quantities are unchecked. No measured shift was compared for Ba. No measured shift was compared for Pr.", "limits": "There is no silicon channel, gate metal or fixed charge, and the layer was put at the interface by hand. The potentials have no explicit long-range electrostatics. PET-MAD's energies favour large dipoles more than r²SCAN's do, so it probably exaggerates differences between layers. The slab's free faces can set its gap. The melt's height is fixed by an assumed volume for each oxide, which the added thickness mostly repeats.", "note": "This is one small glass. Its step scatters from glass to glass by 0.6 to 1.2 V, depending on the layer, so only the mean of many is a prediction. A state's shares are as our DFT code divides it among the atoms, and another division would give other shares.", "caution": "Some of these results are doubtful; see the notes after them.", "zero_of_the_shifts": "The blank only adds HfO₂ to HfO₂, which should shift nothing, yet its vacuum step lies 0.26 ± 0.05 V from that of the stack with no layer, for an unknown cause. So the zero of these shifts is unsure by about that much, and those from the blank were mostly more negative than the measured ones.", "threshold_shift_of_all_cells_V": {"mean": -0.905, "standard_error": 0.081, "cells": 128, "mean_from_the_stack_with_no_layer": -0.641}, "r2SCAN": {"vacuum_step_hafnia_less_silica_eV": -1.116, "slab_gap_eV": 3.986, "highest_filled_state_shares": {"O": 0.93, "Si": 0.03, "Hf": 0.0, "Pr": 0.01, "Ba": 0.02}, "lowest_empty_state_shares": {"O": 0.5, "Si": 0.0, "Hf": 0.36, "Pr": 0.12, "Ba": 0.01}, "threshold_shift_V": -0.16, "largest_force_left_eV_per_angstrom": 0.088, "dopants": {"Ba": {"effective_coordination_number": 4.93, "oxygen_bond_angstrom": 2.643, "share_of_its_oxygens_on_Si": 0.69, "share_of_its_oxygens_on_Hf": 0.31}, "Pr": {"effective_coordination_number": 5.61, "oxygen_bond_angstrom": 2.418, "share_of_its_oxygens_on_Si": 0.42, "share_of_its_oxygens_on_Hf": 0.58}}, "Si_O_Si_bridges": 42, "oxygens_on_one_Si": 12, "O_O_bonds": 0}, "structure_from_the_learned_potentials": {"cell_angstrom": [10.5, 10.5, 30.0], "elements": "O O O O O O Si O Si Si Si O O O O O Si Si Si O O O O O O Si Si Si O O O Si O O O O Si O O O O Si O O O O Si Si O O Si Si O O Si O O O O O Si Si Si Si O O O Si O O O Si O O Hf O O Hf Hf Hf O O O Hf O O O O Hf O O O Hf O O Hf O O O O Hf O Hf O O Hf O O O O O O Hf Hf Hf O Hf Hf O O O Hf Hf O Hf O O O Hf O Hf O O O O O O O O Hf Hf O O Hf O Pr O O O O O O Pr Pr O Ba O O Pr Ba O Pr Pr", "tags": "0100011001001011101011011001110111101000011011110111000011000001101010102222111211211221221221212221112212222111221111111222111212112121212222111111111111111111111", "positions_angstrom": [[2.609, 7.785, 8.528], [5.584, 5.373, 12.439], [5.663, 5.964, 8.745], [4.306, 8.141, 6.58], [8.296, 1.01, 6.416], [0.174, 8.114, 13.53], [8.116, 9.985, 11.61], [8.242, 5.737, 7.74], [5.286, 4.387, 8.678], [0.427, 2.9, 14.822], [10.488, 8.053, 6.694], [6.395, 3.799, 7.669], [3.121, 2.242, 11.992], [2.153, 3.563, 5.96], [5.257, 3.901, 10.209], [1.247, 9.9, 9.649], [2.167, 3.543, 12.286], [8.825, 5.439, 6.253], [1.236, 8.264, 9.4], [3.838, 4.085, 8.017], [5.71, 2.646, 12.414], [4.64, 8.542, 14.736], [0.274, 1.742, 6.249], [7.581, 0.425, 12.773], [9.288, 6.096, 12.242], [6.728, 1.001, 6.746], [0.624, 3.317, 6.494], [3.877, 9.933, 14.366], [7.825, 6.518, 10.046], [9.526, 0.008, 10.988], [6.477, 1.127, 8.374], [5.852, 0.153, 9.536], [1.281, 7.462, 10.738], [7.029, 9.9, 10.355], [1.706, 4.09, 10.744], [6.797, 8.0, 7.764], [0.507, 3.593, 9.709], [1.538, 8.068, 6.176], [9.853, 0.628, 8.444], [2.889, 5.972, 6.504], [6.051, 10.086, 6.322], [1.164, 8.616, 14.719], [0.475, 2.032, 10.167], [4.785, 4.361, 5.6], [4.887, 0.903, 10.585], [9.762, 4.563, 10.07], [4.547, 1.524, 12.034], [0.056, 0.492, 9.865], [9.567, 6.902, 5.956], [0.996, 2.99, 13.27], [9.217, 7.48, 13.138], [8.664, 5.393, 10.926], [9.976, 4.324, 5.924], [4.895, 9.647, 8.644], [7.15, 6.618, 8.557], [6.222, 2.207, 5.762], [3.959, 0.282, 15.773], [1.986, 7.327, 15.342], [7.487, 4.775, 5.49], [0.604, 3.731, 8.048], [3.409, 4.463, 6.482], [5.507, 8.925, 7.326], [6.265, 3.812, 6.049], [6.059, 4.077, 11.655], [2.31, 9.589, 14.042], [0.049, 7.833, 8.345], [9.341, 2.468, 14.838], [2.859, 7.511, 6.944], [7.645, 4.188, 11.382], [9.984, 9.557, 6.344], [8.382, 8.505, 12.203], [9.77, 0.587, 6.837], [8.885, 3.655, 22.496], [1.892, 8.906, 22.502], [7.135, 10.32, 22.981], [3.635, 1.26, 24.51], [0.031, 2.435, 19.756], [3.686, 0.84, 19.395], [1.841, 3.412, 20.188], [5.387, 2.407, 24.084], [1.803, 4.808, 18.621], [5.209, 2.039, 18.701], [3.64, 8.951, 24.461], [1.695, 5.654, 16.467], [3.611, 7.56, 20.675], [1.888, 6.184, 22.693], [7.138, 6.511, 24.505], [0.114, 7.578, 20.666], [7.137, 5.07, 22.979], [1.888, 3.656, 22.498], [0.425, 4.425, 15.432], [5.39, 3.653, 22.497], [3.636, 10.319, 22.984], [5.256, 7.386, 18.823], [8.887, 8.904, 22.499], [7.069, 6.188, 19.053], [0.138, 6.51, 24.507], [5.386, 0.932, 22.695], [7.137, 1.261, 24.505], [7.114, 7.57, 20.576], [0.055, 6.215, 19.168], [8.817, 4.871, 18.876], [8.886, 2.408, 24.08], [3.638, 3.702, 24.455], [1.87, 7.308, 18.857], [1.889, 7.655, 24.085], [1.887, 0.934, 22.694], [0.136, 1.262, 24.508], [3.639, 6.509, 24.506], [3.606, 2.314, 20.739], [0.204, 4.801, 20.802], [3.57, 4.772, 20.755], [0.137, 10.321, 22.983], [3.637, 5.07, 22.979], [8.934, 8.913, 20.373], [8.797, 10.141, 18.66], [5.44, 3.447, 20.32], [3.623, 6.11, 19.198], [7.1, 4.744, 20.854], [2.295, 9.945, 18.663], [7.095, 10.114, 20.757], [5.388, 7.656, 24.081], [1.887, 2.407, 24.083], [0.136, 8.952, 24.458], [5.405, 8.656, 20.442], [3.638, 10.05, 20.921], [5.261, 9.981, 18.794], [8.887, 0.931, 22.693], [1.835, 8.722, 20.39], [5.385, 8.904, 22.496], [6.98, 0.693, 18.738], [7.379, 2.332, 19.917], [5.388, 6.182, 22.69], [10.405, 6.412, 17.112], [7.135, 8.953, 24.455], [2.368, 2.124, 18.513], [7.137, 3.704, 24.457], [8.901, 7.489, 18.889], [0.134, 3.703, 24.454], [0.137, 5.071, 22.98], [8.888, 7.656, 24.084], [8.888, 6.183, 22.693], [0.185, 10.058, 20.802], [8.941, 3.541, 20.371], [7.177, 0.8, 16.79], [4.607, 5.517, 14.55], [7.172, 6.629, 17.114], [4.566, 0.394, 13.216], [8.498, 7.164, 14.552], [3.622, 6.291, 17.109], [2.982, 4.784, 12.878], [5.765, 3.55, 15.273], [7.179, 1.625, 14.584], [3.987, 8.56, 17.019], [0.365, 9.342, 15.956], [8.418, 4.842, 15.798], [5.389, 4.829, 18.896], [3.004, 4.318, 15.601], [8.752, 8.269, 16.65], [3.413, 6.372, 10.889], [1.275, 1.947, 15.846], [3.929, 2.548, 16.467], [0.52, 0.812, 17.741]]}, "structure_after_r2SCAN": {"cell_angstrom": [10.5, 10.5, 30.0], "elements": "O O O O O O Si O Si Si Si O O O O O Si Si Si O O O O O O Si Si Si O O O Si O O O O Si O O O O Si O O O O Si Si O O Si Si O O Si O O O O O Si Si Si Si O O O Si O O O Si O O Hf O O Hf Hf Hf O O O Hf O O O O Hf O O O Hf O O Hf O O O O Hf O Hf O O Hf O O O O O O Hf Hf Hf O Hf Hf O O O Hf Hf O Hf O O O Hf O Hf O O O O O O O O Hf Hf O O Hf O Pr O O O O O O Pr Pr O Ba O O Pr Ba O Pr Pr", "tags": "0100011001001011101011011001110111101000011011110111000011000001101010102222111211211221221221212221112212222111221111111222111212112121212222111111111111111111111", "positions_angstrom": [[2.609, 7.785, 8.528], [5.686, 5.315, 12.485], [5.663, 5.964, 8.745], [4.306, 8.141, 6.58], [8.296, 1.01, 6.416], [0.048, 8.208, 13.259], [8.076, 10.008, 11.547], [8.242, 5.737, 7.74], [5.286, 4.387, 8.678], [0.259, 3.017, 14.504], [10.488, 8.053, 6.694], [6.395, 3.799, 7.669], [3.126, 2.425, 12.065], [2.153, 3.563, 5.96], [5.252, 3.924, 10.212], [1.18, 9.865, 9.72], [2.158, 3.752, 12.158], [8.825, 5.439, 6.253], [1.226, 8.236, 9.415], [3.838, 4.085, 8.017], [5.75, 2.558, 12.308], [4.329, 8.492, 14.381], [0.274, 1.742, 6.249], [7.594, 0.162, 12.903], [9.236, 6.045, 12.222], [6.728, 1.001, 6.746], [0.624, 3.317, 6.494], [3.679, 9.942, 14.061], [7.81, 6.445, 10.037], [9.424, 0.207, 10.974], [6.477, 1.127, 8.374], [5.761, 0.228, 9.509], [1.317, 7.4, 10.726], [6.883, 10.038, 10.416], [1.796, 4.174, 10.583], [6.797, 8.0, 7.764], [0.557, 3.596, 9.682], [1.538, 8.068, 6.176], [9.853, 0.628, 8.444], [2.889, 5.972, 6.504], [6.051, 10.086, 6.322], [0.916, 8.832, 14.464], [0.577, 2.034, 10.134], [4.785, 4.361, 5.6], [4.697, 1.057, 10.391], [9.786, 4.52, 10.064], [4.464, 1.588, 11.894], [0.044, 0.525, 9.874], [9.567, 6.902, 5.956], [0.864, 3.205, 12.984], [9.12, 7.557, 12.865], [8.665, 5.32, 10.889], [9.976, 4.324, 5.924], [4.895, 9.647, 8.644], [7.15, 6.618, 8.557], [6.222, 2.207, 5.762], [3.814, 0.29, 15.458], [1.743, 7.624, 15.201], [7.487, 4.775, 5.49], [0.604, 3.731, 8.048], [3.409, 4.463, 6.482], [5.507, 8.925, 7.326], [6.265, 3.812, 6.049], [6.084, 4.043, 11.633], [2.072, 9.783, 13.774], [0.049, 7.833, 8.345], [9.178, 2.563, 14.557], [2.859, 7.511, 6.944], [7.669, 4.094, 11.336], [9.984, 9.557, 6.344], [8.409, 8.445, 11.735], [9.77, 0.587, 6.837], [8.618, 3.724, 22.01], [1.625, 8.974, 22.016], [6.868, 10.388, 22.495], [3.368, 1.328, 24.024], [-0.242, 2.533, 19.256], [3.434, 0.929, 18.947], [1.578, 3.504, 19.728], [5.12, 2.475, 23.598], [1.525, 4.918, 18.165], [4.977, 2.075, 18.21], [3.374, 9.02, 23.975], [1.473, 5.792, 16.092], [3.333, 7.619, 20.222], [1.621, 6.253, 22.207], [6.871, 6.579, 24.019], [-0.151, 7.66, 20.145], [6.87, 5.138, 22.494], [1.621, 3.725, 22.012], [0.209, 4.527, 15.124], [5.123, 3.722, 22.011], [3.369, 10.387, 22.498], [4.978, 7.45, 18.379], [8.62, 8.972, 22.013], [6.796, 6.284, 18.541], [-0.129, 6.579, 24.021], [5.118, 1.001, 22.209], [6.87, 1.33, 24.02], [6.846, 7.644, 20.104], [-0.25, 6.306, 18.648], [8.547, 4.97, 18.379], [8.619, 2.476, 23.595], [3.371, 3.77, 23.969], [1.649, 7.408, 18.341], [1.622, 7.724, 23.599], [1.62, 1.002, 22.208], [-0.131, 1.33, 24.022], [3.372, 6.577, 24.02], [3.386, 2.38, 20.291], [-0.074, 4.881, 20.321], [3.286, 4.832, 20.286], [-0.13, 10.389, 22.498], [3.37, 5.138, 22.493], [8.69, 8.982, 19.902], [8.62, 10.278, 18.285], [5.209, 3.509, 19.83], [3.363, 6.168, 18.756], [6.841, 4.812, 20.369], [2.025, 10.045, 18.192], [6.82, 10.2, 20.255], [5.121, 7.725, 23.595], [1.62, 2.475, 23.597], [-0.131, 9.02, 23.973], [5.129, 8.706, 19.978], [3.361, 10.112, 20.443], [4.984, 10.034, 18.352], [8.62, 0.999, 22.207], [1.575, 8.794, 19.908], [5.118, 8.973, 22.01], [6.72, 0.709, 18.333], [7.138, 2.415, 19.396], [5.121, 6.25, 22.205], [10.136, 6.54, 16.653], [6.868, 9.021, 23.97], [2.12, 2.233, 18.097], [6.87, 3.772, 23.971], [8.585, 7.6, 18.39], [-0.133, 3.772, 23.968], [-0.13, 5.14, 22.494], [8.621, 7.725, 23.598], [8.621, 6.252, 22.207], [-0.048, 10.134, 20.338], [8.681, 3.643, 19.884], [7.021, 0.419, 16.37], [4.56, 5.578, 14.547], [6.823, 6.719, 16.602], [4.45, 0.324, 12.912], [8.268, 7.441, 14.218], [3.436, 6.338, 16.678], [2.963, 5.007, 12.726], [5.563, 3.506, 15.112], [7.063, 1.676, 14.425], [3.592, 8.647, 16.691], [-0.006, 9.58, 15.597], [8.256, 5.075, 15.254], [5.116, 4.891, 18.434], [2.755, 4.416, 15.267], [8.334, 8.581, 16.226], [3.606, 6.648, 10.938], [1.12, 2.033, 15.472], [3.582, 2.556, 16.059], [0.242, 0.908, 17.36]]}, "notes_on_the_results": {"known_limit": "Where our DFT code holds a lanthanide's 4f shell in the core, it uses pslibrary's PAW files with an added f projector. That projector was set by agreement with VASP, so a repeat in VASP isn't wholly independent. "}, "run_times": ["melt and quench of 2 cells with the learned potential PET-MAD, 64 runs (163 atoms): 4,009 to 5,451 s each on 4 vCPUs (AMD EPYC).", "r²SCAN relaxation in our DFT code, 128 runs (163 atoms): 138 to 1,197 s each on 16 vCPUs (AMD EPYC, Intel Xeon).", "HSE06 single point in our DFT code, 4 runs (163 atoms): 580 to 788 s each on 16 vCPUs (AMD EPYC)."]}